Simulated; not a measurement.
{"material": "amorphous Ge₃₀In₁₉Te₃₆S₁₅", "family": "selector and phase-change alloys", "design": {"base": "Te", "second": "S", "second_percent": 15, "third": "In", "third_percent": 19, "fourth": "Ge", "fourth_percent": 30}, "nominal_atomic_percent": {"Ge": 30.0, "In": 19.0, "S": 15.0, "Te": 36.0}, "method": "One cell of this glass, which learned potentials quenched from the melt and DFT then relaxed. One cell's values scatter about the glass's. The melts were cooled under a load, which was chosen to bring six trial glasses near their measured densities. So fast a quench leaves more disorder than a real glass has, and the composition may really crystallise or unmix. VASP then calculated the cells in r²SCAN+rVV10 at one k-point, without spin. A cell counts as relaxed if no force is over 0.15 eV/Å. A learned potential proposes how the ions follow a strain or a field, and directions in which it slides are pinned. That can leave one cell's modulus a fifth too high. The moduli are Voigt's averages, an upper bound. Neighbours are counted within 0.4 Å of the sum of their covalent radii but not across four-membered rings, and their means are over the atoms. The mean bond length averages each kind of bond's median. The formation energy is from the elements' crystals and molecules, whose runs had their own cutoff and k-meshes, with no correction. The electrons' responses are plain r²SCAN's. The spectrum is of independent electrons on a finer mesh, with the empty bands raised by HSE06's shift. Tauc's line is fitted where α is 100,000 to 400,000 per cm. The index is at 1550 nm, from that spectrum alone. The index leaves out the defects' absorption, below the Tauc gap or under 0.25 eV in r²SCAN. A nearly gapless cell's index can be a fifth from the others'.", "check_against_measurements": {"summary": "Against measurements on chalcogenide films and glasses, this method's mean error, and its root-mean-square error in a change, were: density 3% low and 4% (32 cases, and 1 with no value); Young's modulus 14% low and 20% (32 cases); index 7% high and 11% (18 cases); dielectric constant κ 4% high and 24% (8 cases, and 2 with no value); Tauc gap 22% low and 29% (27 cases). Over amorphous materials of all sorts, they were 1% high and 2% for 50 bond lengths, and 1% high and 13% for 53 coordination numbers. Between like materials the Tauc gap did no better than predicting no change. There were too few cases to judge dielectric constant κ. No formation energy or thermal conductivity was compared.", "properties": {"density": {"bar": "met", "least_change_taken_as_resolved": "10%"}, "Young's modulus": {"bar": "missed, with an error in a change of 20%, against a bar of 13% and 44% for predicting no change", "least_change_taken_as_resolved": "22%"}, "refractive index": {"bar": "missed, with an error in a change of 11%, against a bar of 3.5% and 22% for predicting no change", "least_change_taken_as_resolved": "13%"}, "mean bond length": {"bar": "missed, with an error in a change of 2.7% among films, against a bar of 2% and 22% for predicting no change", "least_change_taken_as_resolved": "4%"}, "mean coordination number": {"bar": "missed, with an error in a change of 13% (15% among films), against a bar of 10% and 69% for predicting no change", "least_change_taken_as_resolved": "17%"}}, "failed": {"Tauc gap, between like materials": "an error in a change of 29%, against a bar of 9% and 24% for predicting no change"}}, "atoms_in_the_cell": {"Ge": 31, "In": 20, "S": 15, "Te": 37}, "density_g_per_cm3": 5.313, "youngs_modulus_gpa": 25.088, "mean_coordination": 3.301, "mean_bond_length_angstrom": 2.717, "formation_energy_ev_per_atom": -0.148, "bulk_modulus_gpa": 23.203, "shear_modulus_gpa": 9.504, "failures": [], "structure_from_the_learned_potential": {"cubic_cell_side_angstrom": 14.446, "positions_angstrom": {"Ge": [[5.2, 10.608, 13.384], [10.428, 2.128, 7.905], [1.308, 6.354, 5.821], [7.602, 3.07, 5.52], [10.101, 8.241, 1.449], [8.303, 9.076, 7.957], [1.888, 0.34, 11.493], [8.248, 1.32, 14.339], [2.78, 7.696, 9.996], [11.127, 13.065, 1.863], [11.293, 4.866, 4.91], [5.934, 8.245, 1.899], [8.968, 6.732, 14.02], [9.223, 4.222, 8.54], [13.55, 11.909, 10.673], [13.442, 9.67, 1.356], [12.555, 8.687, 7.472], [12.15, 10.521, 9.128], [2.087, 5.215, 3.656], [4.159, 6.282, 13.959], [7.295, 12.094, 13.96], [11.279, 2.377, 5.559], [10.248, 5.15, 12.439], [7.916, 3.164, 1.988], [0.157, 10.033, 12.011], [4.344, 2.667, 4.117], [0.489, 6.582, 13.557], [13.002, 0.455, 5.35], [2.956, 6.608, 7.731], [13.499, 11.887, 4.162], [12.751, 13.07, 14.304]], "In": [[6.722, 4.034, 11.862], [8.792, 12.909, 5.667], [1.745, 11.215, 3.531], [5.842, 8.139, 9.442], [5.154, 14.182, 11.62], [2.798, 11.552, 9.131], [6.537, 1.939, 7.792], [3.161, 3.887, 11.236], [11.927, 3.12, 1.15], [12.092, 7.445, 3.688], [9.673, 9.879, 11.89], [8.43, 10.424, 3.627], [1.39, 1.189, 1.722], [4.678, 13.743, 2.007], [11.558, 1.731, 12.113], [3.526, 13.924, 6.263], [13.121, 6.545, 8.953], [5.461, 9.117, 5.348], [1.079, 2.787, 8.209], [1.677, 8.846, 1.91]], "S": [[7.259, 7.94, 3.805], [7.048, 4.128, 9.179], [9.206, 3.187, 11.96], [1.118, 2.396, 10.736], [6.38, 3.954, 3.784], [12.037, 8.248, 0.204], [10.613, 1.105, 0.274], [4.967, 2.278, 12.14], [11.93, 10.841, 2.779], [2.313, 13.641, 3.038], [7.012, 10.549, 6.751], [5.034, 7.16, 6.956], [4.819, 5.853, 11.653], [13.154, 13.996, 3.179], [14.16, 11.306, 14.29]], "Te": [[7.608, 8.026, 12.174], [5.711, 0.255, 4.776], [11.565, 13.147, 11.921], [2.538, 8.581, 13.612], [3.774, 12.868, 13.817], [1.208, 1.135, 5.898], [12.231, 8.794, 11.271], [0.696, 13.54, 9.363], [8.739, 0.242, 8.413], [0.18, 6.391, 2.166], [8.883, 5.381, 6.135], [0.007, 0.629, 13.703], [12.53, 1.962, 9.336], [9.264, 1.374, 4.231], [3.609, 4.079, 8.211], [9.515, 11.151, 9.334], [12.169, 12.557, 6.404], [3.117, 11.174, 6.229], [13.998, 2.907, 2.998], [6.999, 5.082, 0.219], [10.052, 4.849, 2.427], [10.394, 6.147, 9.901], [0.957, 9.457, 9.225], [7.555, 13.702, 1.614], [4.328, 0.487, 8.855], [5.222, 11.243, 10.628], [2.097, 4.439, 13.938], [4.096, 2.128, 1.472], [13.883, 4.727, 6.86], [3.704, 7.456, 3.424], [5.31, 10.798, 2.857], [10.331, 8.782, 6.097], [9.605, 10.887, 0.08], [12.671, 4.321, 13.098], [14.332, 8.663, 5.49], [0.825, 6.005, 10.734], [7.967, 13.881, 12.084]]}}, "structure_relaxed_by_dft": {"cubic_cell_side_angstrom": 14.498, "positions_angstrom": {"Ge": [[5.18, 10.696, 13.406], [10.67, 2.264, 7.761], [1.394, 6.449, 6.075], [7.413, 3.114, 5.58], [10.05, 8.033, 1.518], [8.312, 9.035, 7.828], [1.804, 0.361, 11.708], [8.171, 1.51, 14.338], [2.965, 7.697, 10.25], [10.763, 12.919, 1.776], [11.067, 5.084, 4.857], [6.073, 8.259, 1.845], [8.955, 6.856, 13.892], [9.343, 4.291, 8.456], [13.517, 11.66, 10.504], [13.249, 9.651, 1.731], [12.391, 8.745, 7.419], [12.224, 11.039, 8.398], [2.146, 5.234, 3.938], [4.824, 6.777, 13.338], [7.309, 12.196, 13.939], [11.28, 2.627, 5.375], [10.248, 5.19, 12.388], [8.071, 2.814, 2.303], [0.279, 10.154, 12.186], [4.205, 2.447, 4.348], [0.762, 6.57, 13.663], [13.26, 1.039, 4.868], [3.113, 6.638, 7.925], [13.307, 12.053, 4.192], [12.563, 12.918, 14.377]], "In": [[6.866, 3.959, 11.782], [9.21, 12.174, 5.983], [1.415, 11.112, 3.814], [6.009, 8.169, 9.414], [5.36, 14.17, 11.614], [2.802, 11.593, 9.29], [6.698, 1.829, 7.884], [3.334, 3.904, 11.186], [11.79, 3.227, 1.108], [12.277, 7.506, 3.735], [10.312, 10.119, 11.949], [8.104, 10.885, 3.365], [1.029, 0.788, 1.843], [4.487, 13.757, 1.961], [11.604, 1.563, 12.246], [3.669, 13.854, 6.411], [13.204, 6.809, 9.166], [5.461, 9.043, 5.301], [0.951, 2.737, 8.258], [1.631, 8.82, 2.172]], "S": [[7.411, 8.166, 3.725], [7.182, 4.066, 9.107], [9.283, 3.192, 11.962], [1.213, 2.426, 10.875], [6.33, 3.756, 3.677], [11.985, 8.296, 0.36], [10.419, 1.188, 0.528], [5.078, 2.242, 12.16], [11.632, 10.941, 2.969], [2.184, 13.45, 3.144], [6.886, 10.555, 6.796], [5.156, 7.056, 6.977], [5.245, 5.858, 11.132], [12.965, 14.013, 3.054], [14.028, 11.252, 0.183]], "Te": [[7.946, 8.47, 12.08], [5.703, 0.057, 4.705], [11.514, 12.864, 11.865], [2.315, 8.867, 13.89], [3.731, 12.982, 13.728], [1.561, 1.158, 5.946], [12.64, 8.491, 11.642], [0.68, 13.566, 9.549], [9.034, 0.33, 8.342], [0.256, 6.263, 2.307], [8.672, 5.474, 6.123], [14.251, 0.476, 13.777], [12.684, 1.961, 9.297], [9.156, 1.399, 4.443], [3.576, 4.044, 8.262], [9.632, 11.055, 9.151], [12.436, 12.974, 6.543], [3.107, 11.124, 6.383], [13.94, 2.914, 2.966], [6.909, 5.238, 14.462], [9.864, 4.912, 2.408], [10.368, 6.275, 9.882], [1.063, 9.445, 9.527], [7.367, 13.898, 1.484], [4.416, 0.545, 8.929], [5.309, 11.274, 10.623], [2.907, 4.877, 13.931], [3.658, 2.036, 1.685], [13.958, 4.872, 6.991], [3.836, 7.364, 3.379], [5.084, 10.773, 2.65], [10.251, 8.879, 5.851], [9.418, 10.793, 0.302], [12.653, 4.398, 13.154], [14.393, 8.662, 5.642], [0.952, 5.96, 10.828], [8.149, 13.91, 12.083]]}}, "run_times": ["melt and quench on a learned NEP in LAMMPS, and an anneal on PET-MAD-S 1.6, 6 runs (97 to 103 atoms): 992 to 1,169 s each on 4 vCPUs (AMD EPYC).", "r²SCAN+rVV10 relaxation in VASP, 6 runs (97 to 103 atoms): 574 to 1,486 s each on 16 vCPUs (AMD EPYC, Intel Xeon).", "r²SCAN response to a field in VASP, with no result, 2 runs: 75 to 152 s each on 16 vCPUs (AMD EPYC, Intel Xeon).", "r²SCAN+rVV10 elastic constants in VASP, 6 runs (97 to 103 atoms): 818 to 1,232 s each on 16 vCPUs (AMD EPYC, Intel Xeon).", "HSE06 levels in VASP, 4 runs (97 to 103 atoms): 165 to 239 s each on 16 vCPUs (AMD EPYC, Intel Xeon).", "r²SCAN optical spectrum in VASP, 4 runs (97 to 103 atoms): 454 to 746 s each on 16 vCPUs (AMD EPYC, Intel Xeon).", "r²SCAN response to a field in VASP, 2 runs (97 to 103 atoms): 1,612 to 2,913 s each on 16 vCPUs (AMD EPYC, Intel Xeon).", "r²SCAN+rVV10 force constants in VASP, 2 runs (97 to 103 atoms): 503 to 790 s each on 16 vCPUs (AMD EPYC)."]}